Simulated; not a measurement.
{"formula": "La3SnO", "space_group": "Pm-3m", "property": "electron–phonon coupling and superconductivity", "method": {"name": "Harmonic phonons and their coupling to the electrons by linear response in PBEsol, with spin–orbit coupling, and then the isotropic Eliashberg equations, with an assumed μ* of 0.13, the conventional value (arXiv:cond-mat/9604124), which we take at the phonons' root mean square energy", "program": "dft", "known_error": "In our tests on 11 heavy superconductors it gave 0.4 to 3.4 times the measured transition temperatures, and typically 0.8 times."}, "notes": ["The mesh of phonons stands for a supercell 15 Å wide. The electrons' smearing of 0.4 eV, with which the phonons were calculated, can hide a weak charge-density wave. For the sums over the Fermi surface, the phonons and their coupling were interpolated onto a much denser mesh.", "Our own script gets the gap at 0 K, which is Δ and not 2Δ, from the isotropic transition by Mitrović's fit, the coherence length from that gap, and the penetration depth from λ and the plasma energy, as means over directions for a crystal without defects.", "It's in PBEsol since we don't run r²SCAN's linear response with spin–orbit coupling."], "caution": "Some of these results are doubtful; see the notes after them.", "structure": {"cell": {"a": 5.036}, "sites": [["La", "3c", 0, 0.5, 0.5], ["Sn", "1a", 0, 0, 0], ["O", "1b", 0.5, 0.5, 0.5]], "relaxed_in": "r²SCAN+rVV10", "starting_structure": "a calculated one from the Alexandria database"}, "values": {"electron_phonon_coupling_lambda": 0.62, "lambda_by_the_element_that_moves": {"La": 0.43, "Sn": 0.14, "O": 0.05}, "three_lowest_branches_share_of_lambda_percent": 27, "most_strongly_coupled_share_of_the_zone_that_gives_half_of_lambda_percent": 44, "superconducting_temperature_K": 2.2, "superconducting_temperature_at_other_mu_star_K": {"0.10": 3.2, "0.16": 1.5}, "superconducting_temperature_anisotropic_K": 2.3, "superconducting_temperature_by_mcmillans_formula_K": 2.4, "superconducting_temperature_by_allen_and_dynes_formula_K": 2.5, "superconducting_gap_meV": 0.34, "gap_spread_percent": 34, "london_penetration_depth_nm": 53, "coherence_length_nm": 190, "sommerfeld_coefficient_with_phonon_enhancement_mJ_per_K2_per_mol_of_formula_units": 17, "states_of_both_spins_at_fermi_level_per_eV_per_atom": 0.89, "plasma_energy_eV": 4.7, "root_mean_square_fermi_speed_1e6_m_per_s": 0.49, "coupling_weighted_logarithmic_mean_phonon_energy_meV": 12, "coupling_weighted_root_mean_square_phonon_energy_meV": 16, "lambda_times_mean_square_phonon_energy_meV2": 160, "phonon_energy_below_which_half_of_lambda_lies_meV": 11, "highest_phonon_energy_meV": 48}, "ground_state": {"method": "r²SCAN+rVV10", "program": "dft", "energy_above_hull_meV_per_atom": 0, "magnetic_order": "none"}, "notes_on_the_results": {"notes": ["The values aren't for the structure given, but for the one to which it relaxes again in PBEsol without dispersion forces or spin–orbit coupling, where its volume is 2.8% smaller.", "The anisotropic transition temperature is from equations that let the gap vary over the Fermi surface, and follow the density of states away from the Fermi level. At a quarter of that temperature, the middle 90% of the states at the Fermi level have gaps of 0.31 to 0.43 meV, a spread of 34% of their mean.", "With an eighth of the points on the mesh for the Fermi surface, λ comes out 1% lower, and the transition 0.1 K lower. The full mesh's density of states is within 3% of the converged one. The phonons' own mesh wasn't refined. The phonons were calculated directly at none of the wavevectors that would double the primitive cell, so an instability there could be missed."]}, "run_times": {"this_property": ["PBEsol single point, 2 runs (5 atoms): 3 s (5×5×5 k-mesh) and 6 s (686 k-points) on 4 vCPUs.", "PBEsol relaxation (5 atoms, 500 k-points, 4 steps): 5 s on 4 vCPUs (AMD EPYC).", "PBEsol+SOC DFPT electron–phonon coupling with its ground state, Boltzmann resistivity and Eliashberg equations (5 atoms, 6×6×6 k-mesh, 3×3×3 q-mesh, 16×16×16 fine k- and q-mesh): 10 min on 60 vCPUs (Intel Xeon).", "Together these used 10 vCPU-hours."]}}